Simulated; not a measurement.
{"series": "Hf(CH2)(CH3)*, on the clean faces of conductors", "what_changes": "the face", "about": "These values are gathered from the members' own records, and the series may have further members that aren't given here. A pair of members is compared in the methods that have both. The methods disagree on it if two put it in opposite orders, each by more than any stated margin, and it's otherwise too close to tell if one is within that margin. Signs are counted likewise. A percentage is null where the mean size is within the margin. Agreement between methods doesn't show that they're right.", "quantities": [{"quantity": "the energy of Hf(solid) + 2 CH4(g) → Hf(CH2)(CH3)* + 1.5 H2(g), in eV", "methods_and_checks": ["Plane-wave PAW DFT. rev-vdW-DF2 made the structures and vibrations, from starts that learned potentials proposed, and r²SCAN+rVV10, optB88-vdW and RPBE are single points on those structures. optB88-vdW is close kin to rev-vdW-DF2, so their agreement shows little, and RPBE has no dispersion, so it binds large fragments too weakly. A star marks what is adsorbed. Each fragment is alone in its cell on a clean face, where a film that grows is crowded and rough. Energies are electronic, with no zero-point energy unless they say so. Against 9 binding energies of H, O and small molecules on Ru, Rh and Ir, derived from measurements, the mean absolute error was 0.33 eV (29% of the mean size) in rev-vdW-DF2, 0.49 (43%) in r²SCAN+rVV10, 0.33 (29%) in optB88-vdW and 0.29 (25%) in RPBE. In rev-vdW-DF2, all of them were too strong. RPBE's error is mostly that of NH₃ and two alkanes, which it binds too weakly or not at all. In rev-vdW-DF2, 7 differences between them of over 0.2 eV (0.61 on average) were 25% off, and 100% had the right sign. So rev-vdW-DF2 missed our pass mark (0.2 eV and 25%, with differences under 50% off and 85% right in sign). Trends between faces are barely tested. No measured case had a halogen, a precursor or a large ligand, or was on Mo or a compound. In all 26 whole reactions that were checked against tabulated enthalpies (of metal halides, carbonyls and RuO₄), all four methods put the way from the gaseous precursor to the film too far uphill, by a mean 1.6 to 1.9 eV a molecule (47% to 57% of the mean size). Their spread doesn't show this error, and how it's shared among the steps is unknown."], "members": [{"member": "HfN(100)", "rev-vdW-DF2": 1.14, "r²SCAN+rVV10": 0.86, "optB88-vdW": 0.92, "RPBE": 2.0}, {"member": "HfSi(210)", "rev-vdW-DF2": 1.05, "r²SCAN+rVV10": 1.08, "optB88-vdW": 1.07, "RPBE": 1.99}], "agreement": {"margin": 0.05, "all methods but RPBE": {"on_each_member's_sign": {"agree": 2, "disagree": 0}, "on_each_pair's_order": {"agree": 0, "disagree": 1}}, "all methods": {"on_each_member's_sign": {"agree": 2, "disagree": 0}, "on_each_pair's_order": {"agree": 0, "disagree": 1}}, "r²SCAN+rVV10 against rev-vdW-DF2": {"on_each_member's_sign": {"agree": 2, "disagree": 0}, "on_each_pair's_order": {"agree": 0, "disagree": 1}, "mean_difference": -0.125, "mean_absolute_difference_as_percent_of_the_mean_size": 14.2, "mean_absolute_difference_in_changes_between_members_as_percent_of_their_mean_size": 344.4}, "optB88-vdW against rev-vdW-DF2": {"on_each_member's_sign": {"agree": 2, "disagree": 0}, "on_each_pair's_order": {"agree": 0, "disagree": 1}, "mean_difference": -0.1, "mean_absolute_difference_as_percent_of_the_mean_size": 11.0, "mean_absolute_difference_in_changes_between_members_as_percent_of_their_mean_size": 266.7}, "RPBE against rev-vdW-DF2": {"on_each_member's_sign": {"agree": 2, "disagree": 0}, "on_each_pair's_order": {"agree": 0, "disagree": 0, "too_close_to_tell": 1}, "mean_difference": 0.9, "mean_absolute_difference_as_percent_of_the_mean_size": 82.2, "mean_absolute_difference_in_changes_between_members_as_percent_of_their_mean_size": 88.9}}}]}